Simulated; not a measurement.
{"formula": "RbK3P2O7", "space_group": "C222_1", "property": "refractive index and optical absorption", "method": {"name": "r²SCAN by independent particles, moved to HSE06's gap, without excitons, local fields, phonons or spin–orbit coupling", "program": "dft", "known_error": "In our tests on 54 crystals with direct gaps over 1.2 eV, it missed the refractive index measured below the gap by 3% on average, while Abbe numbers were about a quarter too high, and absorption near the edge was often only half the measured."}, "notes": ["The remaining notes are on the crystal's structure and ground state.", "The gap in r²SCAN is typically 20 to 30% too narrow, by our tests."], "structure": {"cell": {"a": 6.026, "b": 10.297, "c": 14.41}, "sites": [["Rb", "4b", 0, 0.0449, 0.25], ["K", "4a", 0.0143, 0, 0], ["K", "8c", 0.0007, 0.3528, 0.0827], ["P", "8c", 0.0126, 0.3165, 0.8573], ["O", "4b", 0, 0.6299, 0.25], ["O", "8c", 0.0709, 0.1735, 0.8567], ["O", "8c", 0.1929, 0.3998, 0.9017], ["O", "8c", 0.2146, 0.3464, 0.6012]], "relaxed_in": "r²SCAN", "starting_structure": "a guess, made by putting other elements into another crystal's structure, and relaxing or resizing it with learned potentials"}, "values": {"refractive_index_at_long_wavelengths": 1.52, "electronic_permittivity": 2.32, "refractive_index_at_589_nm": 1.53, "refractive_index_at_589_nm_by_polarisation": {"along a": 1.53, "along b": 1.54, "along c": 1.53}, "birefringence_at_long_wavelengths": 0.007, "birefringence_at_589_nm": 0.007, "abbe_number": 76, "onset_of_direct_absorption_at_1_per_μm_eV": 7.0, "onset_above_band_gap_eV": 1.06, "onset_of_direct_absorption_at_10_per_μm_eV": 8.38, "direct_absorption_at_589_nm_per_μm": 0, "efficiency_of_an_ideal_solar_cell_0.5_μm_thick_by_direct_absorption_percent": 0.0}, "ground_state": {"method": "r²SCAN", "program": "dft", "energy_above_hull_meV_per_atom": 0, "magnetic_order": "none"}, "notes_on_the_results": {"notes": ["Every transition is moved up by 1.05 eV, which makes the least direct gap 5.94 eV, as in HSE06. That is also its band gap.", "The transition across r²SCAN's least direct gap, at Γ, is forbidden or nearly so: its Kane energy 2|p|²/m is under 0.01 eV. The first transition at that point whose mean Kane energy is 1 eV or more lies 1.54 eV higher.", "Direct absorption that is under 1 per μm, but can still matter in a thick piece, begins at the least direct gap of 5.94 eV.", "Some polarisation reaches 1 per μm at 6.79 eV, and at 7.14 eV all of them do, a spread of 0.36 eV. By axis, it is first reached at 6.79 eV along a, 7.00 eV along b and 7.14 eV along c.", "Up to 13 eV, the mean ε₂, smoothed by 0.1 eV, has a peak of 2.9 at 10.3 eV.", "The onsets share the error of HSE06's gap. In our tests on crystals other than halides to which it gave 4 to 6 eV, HSE06 missed 14 measured band gaps by 0.4 eV on average, nearly always too narrow, and 28 edges of absorption by as much, either way."]}, "run_times": {"this_property": ["HSE06 single point with band energies (26 atoms, 16 k-points, bands at 3 k-points): 39 s on 16 vCPUs (Intel Xeon).", "r²SCAN single point with independent-particle optics (26 atoms, 48 k-points, 24-point k-mesh for the optics, 178 bands, k·p interpolation between the k-points): 1.7 min on 4 vCPUs (Intel Xeon).", "r²SCAN single point with independent-particle optics (26 atoms, 48 k-points, 1 k-point for the optics, 55 empty bands): 53 s on 4 vCPUs (Intel Xeon).", "Together these used 21 vCPU-minutes."]}}